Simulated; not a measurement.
{"material": "Lu₃Si₅ on CdTe(001)", "family": "semiconductors under one contact", "design": {"semiconductor": "CdTe", "face": "(001)", "contact": "Lu3Si5"}, "name": "Lu₃Si₅ on CdTe(001)", "semiconductor": "CdTe", "semiconductor_face": "(001)", "contact": "Lu3Si5", "contact_structure": "AlB₂ type with ordered vacancies", "contact_space_group": "P-62m", "spin": "none, so any magnetic order is left out", "terminating_element": null, "segregated_element": null, "method": "Periodic cells of alternating semiconductor and contact, each with two interfaces and its own orientation of the contact, which takes the strain. The learned potential PET-MAD chose each cell's endings and arrangement. Our DFT code then relaxed all but the semiconductor's middle in r²SCAN (PAW, 480 eV). A barrier joins r²SCAN's Fermi level to the bulk's HSE06 band edges through the electrostatic potential in that middle, with spin–orbit coupling in the valence edge. It and the interface energy are means of the cell's two interfaces. The interface energy is against the bulk semiconductor and the strained contact, whose strain energy is the learned potential's, at the chemical potentials given, which are in the middle of any range that is left free, and against the pure element for any added atoms. That with no reservoir has each cell at the potentials that favour it least, of those that the two crystals allow. A relaxation has settled once its forces are under 0.12 eV/Å and the next step promises under 0.03 eV, or once they are under 0.35 eV/Å and two steps have gained under 0.03 eV.", "check_against_measurements": {"summary": "The calculated electron barriers were compared with 84 published values, for cleanly laid metals and a few silicides on 16 semiconductors, and their difference between two semiconductors under one contact was 0.42 eV off (root mean square), or 0.38 eV without two partly finished cases. Diamond, SiC, GaN and ZnO were then set aside, as their barriers had been 0.6 to 1.2 eV off in separate checks of changing the contact, and on the other eleven it was 0.30 eV off, against 0.58 eV for predicting none, with barriers that were 0.16 eV too low on average, and nearly 0.4 eV on ZnS, ZnTe and CdTe. The difference between two contacts on one III–V crystal was worse than predicting none, and so was that between two nitrides or other such compounds on Si or Ge. On Ge, counting a later comparison, six of the seven contacts that were calculated under 0.35 eV measure 0.49 to 0.60. The ordered alloys, InAs, GaSb, AlSb, AlP, BP, BAs, BeTe, CdSe, the polar faces of CdS, compound contacts on any of these but Si and Ge, hole barriers, interface energies and the effect of changing the face are unchecked.", "properties": {"electron barrier": {"bar": "missed, with an error in a change of 0.42 eV, against a bar of 0.40 and 1.50 for predicting no change, once two partly finished cases are counted", "least_change_taken_as_resolved": "0.45 eV"}}, "failed": {"a barrier's change between two contacts on one III–V crystal": "an error in a change of 0.22 eV, against a bar of 0.40 and 0.17 for predicting no change", "a barrier's change between two nitrides or other such compounds on Si or Ge": "an error in a change of 0.36 eV, against a bar of 0.40 and 0.26 for predicting no change"}}, "known_limit": "Where our DFT code holds a lanthanide's 4f shell in the core, it uses pslibrary's PAW files with an added f projector. That projector was set by agreement with VASP, so a repeat in VASP isn't wholly independent.", "notes": ["the 4f electrons of Lu are held in the core, as for a trivalent atom", "every interface is clean and at 0 K; the search lets the outer 3 to 4 Å of each crystal mix, which for a reactive metal can take up most or all of the contact, as that may be only 11 Å thick", "the search is short and can miss the lowest arrangement, and the barriers have no image lowering or band bending", "the k-mesh is shifted to leave out the zone's centre, so states at a band's very edge aren't sampled; a negative barrier means that the Fermi level lies in the band, and its size is rough", "VASP supplied the band edges' small steps from the k-mesh to the true extrema, and the spin–orbit shift"], "caution": "Some of these results are doubtful; see the notes after them.", "electron_barrier_eV": 0.29, "hole_barrier_eV": 0.96, "hse06_band_gap_eV": 1.24, "interface_energy_J_per_m2": -0.31, "interface_energy_with_no_reservoir_J_per_m2": 0.66, "values_are": "means over the cells", "cells_without_a_result": 0, "barrier_standard_error_eV": 0.51, "barrier_standard_error_is": "from the difference between a cell's two interfaces", "chemical_potentials_against_the_elements_eV": {"Cd": -0.57, "Te": -0.57, "Lu": -0.87, "Si": -0.52}, "cells": [{"contact_face": "(0001)", "contact_strains_percent": [1.8, -2.1], "area_angstrom2": 107.6, "formula": "Cd35Lu36Si45Te44", "electron_barrier_eV": 0.29, "hole_barrier_eV": 0.96, "interface_energy_J_per_m2": -0.31, "rough_electron_barriers_at_the_semiconductors_upper_and_lower_faces_from_the_field_in_its_middle_eV": [-0.23, 0.8], "k_mesh": [4, 2, 1], "largest_force_eV_per_angstrom": 0.075, "relaxation_settled": true, "thickest_mixed_layer_angstrom": 0.0, "contact_atoms": 81, "contact_atoms_over_3.6_angstrom_from_the_semiconductors": 63, "structure_from_the_learned_potential": {"lattice_angstrom": [[4.639, 4.639, 0.0], [-13.917, 9.278, 0.0], [4.727, -3.892, 39.542]], "species": ["Si", "Si", "Si", "Si", "Si", "Si", "Si", "Si", "Si", "Si", "Si", "Si", "Si", "Si", "Si", "Lu", "Lu", "Lu", "Lu", "Lu", "Lu", "Lu", "Lu", "Lu", "Te", "Te", "Te", "Te", "Te", "Te", "Te", "Cd", "Cd", "Cd", "Cd", "Cd", "Te", "Te", "Te", "Te", "Te", "Cd", "Cd", "Cd", "Cd", "Cd", "Te", "Te", "Te", "Te", "Te", "Cd", "Cd", "Cd", "Cd", "Cd", "Te", "Te", "Te", "Te", "Te", "Cd", "Cd", "Cd", "Cd", "Cd", "Te", "Te", "Te", "Te", "Te", "Cd", "Cd", "Cd", "Cd", "Cd", "Te", "Te", "Te", "Te", "Te", "Cd", "Cd", "Cd", "Cd", "Cd", "Te", "Te", "Te", "Te", "Te", "Cd", "Cd", "Cd", "Cd", "Cd", "Te", "Te", "Te", "Te", "Te", "Te", "Te", "Lu", "Lu", "Lu", "Lu", "Lu", "Lu", "Lu", "Lu", "Lu", "Si", "Si", "Si", "Si", "Si", "Si", "Si", "Si", "Si", "Si", "Si", "Si", "Si", "Si", "Si", "Lu", "Lu", "Lu", "Lu", "Lu", "Lu", "Lu", "Lu", "Lu", "Si", "Si", "Si", "Si", "Si", "Si", "Si", "Si", "Si", "Si", "Si", "Si", "Si", "Si", "Si", "Lu", "Lu", "Lu", "Lu", "Lu", "Lu", "Lu", "Lu", "Lu"], "cartesian_positions_angstrom": [[-5.723, 8.095, -15.691], [-0.559, 2.927, -15.666], [-8.319, 10.678, -15.646], [-6.741, 4.484, -15.66], [0.427, 6.572, -15.651], [-1.974, 6.743, -15.656], [-2.757, 3.882, -15.648], [-8.113, 8.287, -15.632], [-4.283, 10.072, -15.638], [-10.976, 7.472, -15.616], [1.392, 4.366, -15.61], [-0.404, 0.541, -15.605], [-11.924, 9.654, -15.595], [-4.764, 5.913, -15.621], [-10.494, 11.631, -15.57], [-6.31, 10.068, -13.722], [-1.03, 4.996, -13.719], [-2.176, 1.516, -13.665], [-7.176, 6.523, -13.676], [-9.847, 9.129, -13.607], [-3.693, 7.654, -13.622], [-4.753, 3.918, -13.614], [-8.787, 12.746, -13.576], [1.449, 2.385, -13.551], [-3.116, 5.488, -11.73], [-0.659, 2.996, -11.676], [-8.237, 10.669, -11.645], [2.882, 4.098, -11.64], [-5.81, 8.113, -11.648], [-2.159, 9.133, -11.536], [-11.818, 9.568, -11.461], [-9.304, 6.569, -11.318], [0.332, 6.291, -11.218], [-9.609, 9.493, -9.403], [-0.045, 0.099, -9.398], [-4.717, 4.828, -9.3], [-9.259, 6.925, -8.43], [0.042, 6.854, -8.393], [-4.621, 7.321, -8.197], [-0.026, 2.579, -8.198], [-9.352, 11.728, -7.828], [-6.808, 11.576, -6.559], [-2.35, 6.923, -6.614], [-6.882, 6.949, -6.604], [2.069, 2.316, -6.44], [-2.305, 2.303, -6.6], [-11.598, 9.278, -4.92], [-2.32, 9.278, -4.92], [-6.959, 9.278, -4.92], [2.32, 4.639, -4.92], [-2.32, 4.639, -4.92], [-4.639, 9.278, -3.28], [0.0, 4.639, -3.28], [-4.639, 4.639, -3.28], [-9.278, 9.278, -3.28], [0.0, 0.0, -3.28], [-9.278, 6.959, -1.64], [0.0, 6.959, -1.64], [-4.639, 6.959, -1.64], [-9.278, 11.598, -1.64], [0.0, 2.32, -1.64], [-2.32, 6.959, 0.0], [2.32, 2.32, 0.0], [-2.32, 2.32, 0.0], [-6.959, 6.959, 0.0], [-6.959, 11.598, 0.0], [-2.32, 9.278, 1.64], [2.32, 4.639, 1.64], [-2.32, 4.639, 1.64], [-6.959, 9.278, 1.64], [-11.598, 9.278, 1.64], [0.0, 4.639, 3.28], [-9.278, 9.278, 3.28], [0.0, 0.0, 3.28], [-4.639, 4.639, 3.28], [-4.639, 9.278, 3.28], [0.0, 6.959, 4.92], [-9.278, 11.598, 4.92], [0.0, 2.32, 4.92], [-4.639, 6.959, 4.92], [-9.278, 6.959, 4.92], [2.315, 2.422, 6.522], [-6.96, 6.86, 6.522], [-6.958, 11.602, 6.537], [-2.316, 2.332, 6.523], [-2.312, 6.911, 6.514], [-11.602, 9.357, 8.141], [-6.905, 9.204, 8.163], [-2.372, 9.182, 8.214], [-2.307, 4.626, 8.223], [2.368, 4.713, 8.246], [-4.68, 4.532, 9.787], [0.032, 4.778, 9.812], [-9.215, 9.293, 9.822], [0.101, 0.231, 9.914], [-4.668, 8.916, 10.012], [-0.417, 2.559, 11.694], [-3.722, 6.565, 11.699], [0.199, 7.004, 11.717], [-7.533, 5.8, 11.869], [-10.545, 12.466, 11.888], [-11.182, 8.74, 11.92], [-6.912, 9.548, 12.027], [-13.702, 9.466, 13.78], [-5.286, 5.248, 13.848], [-4.206, 8.769, 13.875], [-1.657, 6.17, 13.866], [1.153, 3.816, 13.894], [-2.429, 2.618, 13.891], [-10.072, 10.421, 14.025], [-7.863, 7.713, 14.048], [-6.69, 11.518, 14.11], [2.709, 5.219, 15.798], [-3.473, 4.329, 15.797], [-1.6, 8.148, 15.814], [-1.02, 4.218, 15.807], [0.454, 6.15, 15.824], [-3.622, 6.731, 15.847], [0.014, 2.071, 15.862], [-8.767, 12.041, 15.912], [-5.806, 7.694, 15.901], [-7.23, 5.686, 15.915], [-11.908, 9.343, 15.943], [-4.972, 10.502, 15.955], [2.718, 2.787, 15.935], [-9.766, 8.32, 15.991], [-7.836, 9.785, 16.001], [4.6, 4.691, 17.909], [-7.781, 7.706, 17.942], [-1.603, 6.178, 17.856], [1.027, 3.852, 17.879], [-6.713, 11.547, 17.941], [-5.168, 5.305, 17.879], [-10.151, 10.388, 17.944], [-3.99, 8.762, 17.921], [-2.431, 2.633, 17.842], [2.613, 5.256, 19.875], [-9.753, 8.315, 19.919], [-3.575, 6.742, 19.892], [0.418, 6.206, 19.87], [-11.936, 9.286, 19.908], [-5.756, 7.717, 19.919], [-7.776, 9.756, 19.925], [-1.589, 8.188, 19.883], [-0.028, 2.053, 19.887], [-8.745, 11.959, 19.911], [-7.2, 5.733, 19.91], [-1.029, 4.221, 19.867], [2.773, 2.862, 19.9], [-4.959, 10.545, 19.913], [-3.432, 4.345, 19.874], [4.588, 4.663, 21.88], [-7.768, 7.725, 21.909], [-1.593, 6.197, 21.888], [1.023, 3.823, 21.869], [-6.704, 11.529, 21.904], [-5.161, 5.332, 21.897], [-10.168, 10.368, 21.891], [-3.985, 8.804, 21.907], [-2.439, 2.633, 21.876]]}, "structure_relaxed_in_r2scan": {"lattice_angstrom": [[4.639, 4.639, 0.0], [-13.917, 9.278, 0.0], [4.724, -3.894, 39.618]], "species": ["Si", "Si", "Si", "Si", "Si", "Si", "Si", "Si", "Si", "Si", "Si", "Si", "Si", "Si", "Si", "Lu", "Lu", "Lu", "Lu", "Lu", "Lu", "Lu", "Lu", "Lu", "Te", "Te", "Te", "Te", "Te", "Te", "Te", "Cd", "Cd", "Cd", "Cd", "Cd", "Te", "Te", "Te", "Te", "Te", "Cd", "Cd", "Cd", "Cd", "Cd", "Te", "Te", "Te", "Te", "Te", "Cd", "Cd", "Cd", "Cd", "Cd", "Te", "Te", "Te", "Te", "Te", "Cd", "Cd", "Cd", "Cd", "Cd", "Te", "Te", "Te", "Te", "Te", "Cd", "Cd", "Cd", "Cd", "Cd", "Te", "Te", "Te", "Te", "Te", "Cd", "Cd", "Cd", "Cd", "Cd", "Te", "Te", "Te", "Te", "Te", "Cd", "Cd", "Cd", "Cd", "Cd", "Te", "Te", "Te", "Te", "Te", "Te", "Te", "Lu", "Lu", "Lu", "Lu", "Lu", "Lu", "Lu", "Lu", "Lu", "Si", "Si", "Si", "Si", "Si", "Si", "Si", "Si", "Si", "Si", "Si", "Si", "Si", "Si", "Si", "Lu", "Lu", "Lu", "Lu", "Lu", "Lu", "Lu", "Lu", "Lu", "Si", "Si", "Si", "Si", "Si", "Si", "Si", "Si", "Si", "Si", "Si", "Si", "Si", "Si", "Si", "Lu", "Lu", "Lu", "Lu", "Lu", "Lu", "Lu", "Lu", "Lu"], "cartesian_positions_angstrom": [[-5.7, 8.092, -15.691], [-0.56, 2.93, -15.671], [-8.314, 10.695, -15.637], [-6.735, 4.486, -15.646], [0.431, 6.569, -15.672], [-1.973, 6.741, -15.674], [-2.753, 3.868, -15.662], [-8.086, 8.309, -15.643], [-4.275, 10.068, -15.65], [-10.986, 7.48, -15.624], [1.375, 4.376, -15.629], [-0.399, 0.546, -15.64], [-11.928, 9.652, -15.581], [-4.771, 5.922, -15.64], [-10.495, 11.611, -15.582], [-6.324, 10.042, -13.734], [-0.987, 4.993, -13.732], [-2.18, 1.547, -13.68], [-7.136, 6.526, -13.68], [-9.847, 9.173, -13.61], [-3.694, 7.702, -13.609], [-4.758, 3.896, -13.607], [-8.748, 12.736, -13.568], [1.398, 2.364, -13.54], [-3.104, 5.511, -11.759], [-0.721, 3.005, -11.646], [-8.21, 10.659, -11.626], [2.892, 4.075, -11.688], [-5.817, 8.118, -11.623], [-2.164, 9.153, -11.512], [-11.825, 9.582, -11.44], [-9.305, 6.647, -11.412], [0.35, 6.308, -11.244], [-9.589, 9.446, -9.434], [-0.08, 0.103, -9.436], [-4.711, 4.83, -9.361], [-9.259, 6.895, -8.401], [0.031, 6.867, -8.37], [-4.625, 7.307, -8.188], [-0.029, 2.57, -8.186], [-9.355, 11.714, -7.856], [-6.818, 11.582, -6.577], [-2.354, 6.925, -6.621], [-6.899, 6.95, -6.616], [2.081, 2.311, -6.455], [-2.317, 2.306, -6.611], [-11.598, 9.278, -4.92], [-2.32, 9.278, -4.92], [-6.959, 9.278, -4.92], [2.32, 4.639, -4.92], [-2.32, 4.639, -4.92], [-4.639, 9.278, -3.28], [0.0, 4.639, -3.28], [-4.639, 4.639, -3.28], [-9.278, 9.278, -3.28], [0.0, 0.0, -3.28], [-9.278, 6.959, -1.64], [0.0, 6.959, -1.64], [-4.639, 6.959, -1.64], [-9.278, 11.598, -1.64], [0.0, 2.32, -1.64], [-2.32, 6.959, 0.0], [2.32, 2.32, 0.0], [-2.32, 2.32, 0.0], [-6.959, 6.959, 0.0], [-6.959, 11.598, 0.0], [-2.32, 9.278, 1.64], [2.32, 4.639, 1.64], [-2.32, 4.639, 1.64], [-6.959, 9.278, 1.64], [-11.598, 9.278, 1.64], [0.0, 4.639, 3.28], [-9.278, 9.278, 3.28], [0.0, 0.0, 3.28], [-4.639, 4.639, 3.28], [-4.639, 9.278, 3.28], [0.0, 6.959, 4.92], [-9.278, 11.598, 4.92], [0.0, 2.32, 4.92], [-4.639, 6.959, 4.92], [-9.278, 6.959, 4.92], [2.313, 2.415, 6.529], [-6.959, 6.858, 6.542], [-6.957, 11.598, 6.55], [-2.321, 2.334, 6.54], [-2.314, 6.914, 6.535], [-11.573, 9.355, 8.147], [-6.905, 9.209, 8.171], [-2.386, 9.18, 8.223], [-2.32, 4.624, 8.23], [2.398, 4.701, 8.227], [-4.707, 4.496, 9.841], [0.052, 4.74, 9.793], [-9.212, 9.342, 9.883], [0.142, 0.197, 9.964], [-4.723, 8.949, 10.09], [-0.43, 2.54, 11.661], [-3.747, 6.579, 11.674], [0.213, 6.918, 11.703], [-7.554, 5.815, 11.837], [-10.57, 12.448, 11.839], [-11.246, 8.745, 11.9], [-7.083, 9.59, 12.024], [-13.73, 9.432, 13.768], [-5.295, 5.336, 13.88], [-4.122, 8.772, 13.912], [-1.686, 6.169, 13.854], [1.136, 3.836, 13.854], [-2.409, 2.618, 13.868], [-10.023, 10.402, 13.982], [-7.875, 7.681, 14.051], [-6.678, 11.547, 14.096], [2.707, 5.223, 15.764], [-3.467, 4.34, 15.794], [-1.618, 8.166, 15.811], [-1.015, 4.222, 15.767], [0.456, 6.15, 15.802], [-3.612, 6.728, 15.834], [0.004, 2.074, 15.835], [-8.754, 12.045, 15.877], [-5.792, 7.674, 15.891], [-7.24, 5.692, 15.904], [-11.903, 9.354, 15.927], [-4.967, 10.517, 15.971], [2.749, 2.808, 15.884], [-9.767, 8.331, 15.961], [-7.845, 9.796, 15.991], [4.575, 4.673, 17.894], [-7.81, 7.677, 17.924], [-1.628, 6.149, 17.827], [1.021, 3.89, 17.85], [-6.724, 11.588, 17.928], [-5.174, 5.337, 17.865], [-10.114, 10.389, 17.922], [-3.951, 8.747, 17.905], [-2.4, 2.625, 17.811], [2.607, 5.256, 19.888], [-9.751, 8.314, 19.932], [-3.574, 6.738, 19.911], [0.413, 6.21, 19.901], [-11.933, 9.277, 19.926], [-5.754, 7.72, 19.933], [-7.798, 9.761, 19.946], [-1.604, 8.185, 19.908], [-0.055, 2.057, 19.907], [-8.745, 11.966, 19.92], [-7.186, 5.737, 19.932], [-1.022, 4.23, 19.879], [2.783, 2.874, 19.914], [-4.936, 10.558, 19.932], [-3.425, 4.345, 19.901], [4.553, 4.631, 21.922], [-7.802, 7.691, 21.954], [-1.633, 6.156, 21.943], [1.018, 3.859, 21.913], [-6.716, 11.57, 21.942], [-5.169, 5.377, 21.96], [-10.138, 10.36, 21.935], [-3.946, 8.793, 21.958], [-2.397, 2.623, 21.931]]}}], "notes_on_the_results": {"notes": ["in cell 1 the two interfaces together are rich in the semiconductor's anions, as the search could choose among a face's endings and add atoms; a real contact with fewer to draw on could have another barrier", "at electron barriers under 0.12 eV the Fermi level is inside r²SCAN's own conduction band, whose electrons may hold the barrier up", "a negative interface energy may mean that the two crystals gain by reacting, or may come from where a free chemical potential was put in its range. The barrier is that of the arrangements found, and another search could give a different one", "the search could add or remove atoms at the chemical potentials given, as if from a reservoir, and the interface energy includes what that gained; had the two crystals been their only source, with pure elements left over, the same cells would give 0.66 J/m², or less if those elements reacted in turn", "the calculated gap is 0.2 to 0.4 eV narrower than the measured one"]}, "run_times": ["structure search with the learned potential PET-MAD, 3 runs (120 to 160 atoms): 416 to 712 s each on 16 vCPUs (AMD EPYC, Intel Xeon).", "r²SCAN relaxation in our DFT code (160 atoms): 2,536 s on 16 vCPUs (AMD EPYC).", "r²SCAN single point in our DFT code (160 atoms): 254 s on 60 vCPUs (AMD EPYC)."]}